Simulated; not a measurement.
{"formula": "Cu2PtO4", "space_group": "C2/m", "property": "band gap", "method": {"name": "HSE06, without phonons or spin–orbit coupling", "program": "dft", "known_error": "In our tests on nine magnetic oxides of copper, HSE06's gap was always wider than the measured one, by 1.4 eV on average."}, "notes": ["Whether the gap is direct is judged in the zone of the magnetic cell, which is twice as large as the crystal's primitive cell and folds its bands.", "HSE06 with spin–orbit coupling isn't set up here for magnets.", "Spin–orbit coupling, which is left out, may change this gap.", "The remaining notes are on the crystal's structure and ground state.", "r²SCAN binds monovalent Cu in oxides too weakly against divalent Cu and the metal, by about 0.1 eV for each Cu atom in our test against measurement. So it makes Cu₂O unstable against CuO and Cu, though the real one is stable.", "Without a U, r²SCAN can turn an insulating oxide or halide with moments into a metal.", "r²SCAN can give a metal moments that are too large, or that the real one lacks, and can choose the wrong order."], "caution": "The crystal's structure or ground state is in some doubt; see the notes after the results.", "values": {"band_gap_eV": 1.43, "gap_type": "direct", "least_direct_gap_eV": 1.43, "band_gap_with_spin_orbit_eV": null, "sizes_of_the_largest_moments_within_atomic_spheres_μB": {"Cu": 0.71, "O": 0.16}}, "structure": {"cell": {"a": 10.706, "b": 3.228, "c": 4.851, "beta": 112.19}, "sites": [["Cu", "4i", 0.3089, 0, 0.3367], ["Pt", "2a", 0, 0, 0], ["O", "4i", 0.1435, 0, 0.4114], ["O", "4i", 0.4035, 0, 0.0855]], "relaxed_in": "r²SCAN", "starting_structure": "a calculated one from the Alexandria database"}, "ground_state": {"method": "r²SCAN", "program": "dft", "energy_above_hull_meV_per_atom": 105, "band_gap_eV": 0.0, "band_gap_with_spin_orbit_eV": 0.0, "magnetic_order": "antiferromagnetic", "kind_of_order_is_decided_in_this_method": false}, "notes_on_the_results": {"notes": ["The structure was relaxed as a metal's, since r²SCAN leaves it no gap.", "The remaining notes are on the crystal's structure and ground state.", "The magnetic order is undecided, since the lowest states are too close to rank with confidence."]}, "run_times": {"this_property": ["HSE06 single point with band energies, 2 runs (14 atoms, 108 k-points, spin-polarised): 64 s (bands at 13 k-points) and 70 s (bands at 5 k-points) on 16 vCPUs (AMD EPYC)."]}}